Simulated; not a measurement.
{"series": "Ions by the loss of NH2 from Ti(NH2)ₙ, in the gas", "what_changes": "the number of NH2 ligands, n", "about": "These values are gathered from the members' own records, and the series may have further members that aren't given here. A pair of members is compared in the methods that have both. The methods disagree on it if two put it in opposite orders, each by more than any stated margin, and it's otherwise too close to tell if one is within that margin. Signs are counted likewise. A percentage is null where the mean size is within the margin. Agreement between methods doesn't show that they're right.", "quantities": [{"quantity": "the threshold at 0 K of dissociative attachment, with the electron on what is lost, in eV", "methods_and_checks": ["A threshold is the least energy that an electron has to bring for the parts at rest, with no barrier or resonance calculated, and a negative one means that the step gives out energy. Single points in PySCF, in a triple-zeta basis with diffuse functions (quadruple zeta for CCSD(T)), on ωB97X-D3(BJ) structures, with a shared spin–orbit shift and, unless the value is vertical, zero-point energy. A member may never have been made. Each ion has the lowest form that any start reached. Other isomers weren't searched for, and may lie lower. Thresholds of attachment aren't checked against measurements."], "members": [{"member": "e⁻ + Ti(NH2) → Ti + NH2⁻", "note": "The methods disagree on the spin of Ti: the quintet is lower in r²SCAN-D4, by up to 0.37 eV. The relaxed Ti is taken as the triplet in every method.", "ωB97M-V": 2.6, "PBE0-D3(BJ)": 3.09, "r²SCAN-D4": 3.46, "B2GP-PLYP-D3(BJ)": 2.58, "CCSD(T)": 2.53}, {"member": "e⁻ + Ti(NH2)2 → Ti(NH2) + NH2⁻", "ωB97M-V": 3.36, "PBE0-D3(BJ)": 3.39, "r²SCAN-D4": 3.43, "B2GP-PLYP-D3(BJ)": 3.42, "CCSD(T)": 3.48}, {"member": "e⁻ + Ti(NH2)3 → Ti(NH2)2 + NH2⁻", "ωB97M-V": 3.4, "PBE0-D3(BJ)": 3.45, "r²SCAN-D4": 3.48, "B2GP-PLYP-D3(BJ)": 3.44, "CCSD(T)": 3.53}, {"member": "e⁻ + Ti(NH2)4 → Ti(NH2)3 + NH2⁻", "ωB97M-V": 2.85, "PBE0-D3(BJ)": 2.98, "r²SCAN-D4": 3.12, "B2GP-PLYP-D3(BJ)": 3.08, "CCSD(T)": 3.07}], "agreement": {"margin": 0.05, "all methods": {"on_each_member's_sign": {"agree": 4, "disagree": 0}, "on_each_pair's_order": {"agree": 2, "disagree": 1, "too_close_to_tell": 3}}, "PBE0-D3(BJ) against ωB97M-V": {"on_each_member's_sign": {"agree": 4, "disagree": 0}, "on_each_pair's_order": {"agree": 4, "disagree": 1, "too_close_to_tell": 1}, "mean_difference": 0.175, "mean_absolute_difference_as_percent_of_the_mean_size": 5.7, "mean_absolute_difference_in_changes_between_members_as_percent_of_their_mean_size": 50.2}, "r²SCAN-D4 against ωB97M-V": {"on_each_member's_sign": {"agree": 4, "disagree": 0}, "on_each_pair's_order": {"agree": 2, "disagree": 1, "too_close_to_tell": 3}, "mean_difference": 0.32, "mean_absolute_difference_as_percent_of_the_mean_size": 10.5, "mean_absolute_difference_in_changes_between_members_as_percent_of_their_mean_size": 88.0}, "B2GP-PLYP-D3(BJ) against ωB97M-V": {"on_each_member's_sign": {"agree": 4, "disagree": 0}, "on_each_pair's_order": {"agree": 5, "disagree": 0, "too_close_to_tell": 1}, "mean_difference": 0.0775, "mean_absolute_difference_as_percent_of_the_mean_size": 2.9, "mean_absolute_difference_in_changes_between_members_as_percent_of_their_mean_size": 26.5}, "CCSD(T) against ωB97M-V": {"on_each_member's_sign": {"agree": 4, "disagree": 0}, "on_each_pair's_order": {"agree": 5, "disagree": 0, "too_close_to_tell": 1}, "mean_difference": 0.1, "mean_absolute_difference_as_percent_of_the_mean_size": 4.4, "mean_absolute_difference_in_changes_between_members_as_percent_of_their_mean_size": 30.2}}}, {"quantity": "the threshold at 0 K of dissociative ionisation, in eV", "methods_and_checks": ["A threshold is the least energy that an electron has to bring for the parts at rest, with no barrier or resonance calculated, and a negative one means that the step gives out energy. Single points in PySCF, in a triple-zeta basis with diffuse functions (quadruple zeta for CCSD(T)), on ωB97X-D3(BJ) structures, with a shared spin–orbit shift and, unless the value is vertical, zero-point energy. A member may never have been made. Each ion has the lowest form that any start reached. Other isomers weren't searched for, and may lie lower. The check that follows covers only the members that are marked as within it. On 16 measured thresholds of dissociative ionisation (of halomethanes, three hydrides and three carbonyls), ωB97M-V is off by a mean of 0.25 eV (2.1%), which passes the limit of 3% that was set beforehand, as do its trends."], "members": [{"member": "e⁻ + Ti(NH2) → Ti⁺ + NH2 + 2 e⁻", "note": "ωB97M-V is 0.47 eV from CCSD(T) for this value, so the main value is unsure.", "ωB97M-V": 9.87, "PBE0-D3(BJ)": 10.05, "r²SCAN-D4": 10.11, "B2GP-PLYP-D3(BJ)": 10.05, "CCSD(T)": 10.34}, {"member": "e⁻ + Ti(NH2)2 → Ti(NH2)⁺ + NH2 + 2 e⁻", "ωB97M-V": 10.19, "PBE0-D3(BJ)": 10.23, "r²SCAN-D4": 10.36, "B2GP-PLYP-D3(BJ)": 10.28, "CCSD(T)": 10.49}, {"member": "e⁻ + Ti(NH2)3 → Ti(NH2)2⁺ + NH2 + 2 e⁻", "ωB97M-V": 10.39, "PBE0-D3(BJ)": 10.33, "r²SCAN-D4": 10.37, "B2GP-PLYP-D3(BJ)": 10.43, "CCSD(T)": 10.64}, {"member": "e⁻ + Ti(NH2)4 → Ti(NH2)3⁺ + NH2 + 2 e⁻", "ωB97M-V": 10.01, "PBE0-D3(BJ)": 9.89, "r²SCAN-D4": 9.84, "B2GP-PLYP-D3(BJ)": 9.99, "CCSD(T)": 10.18}], "agreement": {"margin": 0.05, "all methods": {"on_each_member's_sign": {"agree": 4, "disagree": 0}, "on_each_pair's_order": {"agree": 4, "disagree": 1, "too_close_to_tell": 1}}, "PBE0-D3(BJ) against ωB97M-V": {"on_each_member's_sign": {"agree": 4, "disagree": 0}, "on_each_pair's_order": {"agree": 5, "disagree": 1}, "mean_difference": 0.01, "mean_absolute_difference_as_percent_of_the_mean_size": 1.0, "mean_absolute_difference_in_changes_between_members_as_percent_of_their_mean_size": 57.5}, "r²SCAN-D4 against ωB97M-V": {"on_each_member's_sign": {"agree": 4, "disagree": 0}, "on_each_pair's_order": {"agree": 4, "disagree": 1, "too_close_to_tell": 1}, "mean_difference": 0.055, "mean_absolute_difference_as_percent_of_the_mean_size": 1.5, "mean_absolute_difference_in_changes_between_members_as_percent_of_their_mean_size": 81.6}, "B2GP-PLYP-D3(BJ) against ωB97M-V": {"on_each_member's_sign": {"agree": 4, "disagree": 0}, "on_each_pair's_order": {"agree": 5, "disagree": 1}, "mean_difference": 0.0725, "mean_absolute_difference_as_percent_of_the_mean_size": 0.8, "mean_absolute_difference_in_changes_between_members_as_percent_of_their_mean_size": 37.4}, "CCSD(T) against ωB97M-V": {"on_each_member's_sign": {"agree": 4, "disagree": 0}, "on_each_pair's_order": {"agree": 5, "disagree": 1}, "mean_difference": 0.298, "mean_absolute_difference_as_percent_of_the_mean_size": 2.9, "mean_absolute_difference_in_changes_between_members_as_percent_of_their_mean_size": 54.6}}}, {"quantity": "the threshold at 0 K of dissociative attachment, with the electron on what remains, in eV", "methods_and_checks": ["A threshold is the least energy that an electron has to bring for the parts at rest, with no barrier or resonance calculated, and a negative one means that the step gives out energy. Single points in PySCF, in a triple-zeta basis with diffuse functions (quadruple zeta for CCSD(T)), on ωB97X-D3(BJ) structures, with a shared spin–orbit shift and, unless the value is vertical, zero-point energy. A member may never have been made. Each ion has the lowest form that any start reached. Other isomers weren't searched for, and may lie lower. Thresholds of attachment aren't checked against measurements."], "members": [{"member": "e⁻ + Ti(NH2) → Ti⁻ + NH2", "ωB97M-V": 3.21, "PBE0-D3(BJ)": 3.25, "r²SCAN-D4": 3.16, "B2GP-PLYP-D3(BJ)": 3.34, "CCSD(T)": 3.35}, {"member": "e⁻ + Ti(NH2)2 → Ti(NH2)⁻ + NH2", "ωB97M-V": 3.31, "PBE0-D3(BJ)": 3.37, "r²SCAN-D4": 3.49, "B2GP-PLYP-D3(BJ)": 3.39, "CCSD(T)": 3.35}, {"member": "e⁻ + Ti(NH2)3 → Ti(NH2)2⁻ + NH2", "note": "In the reference determinant of CCSD(T), Ti(NH2)2⁻ is a mixture of spins (⟨S²⟩ is 1.18, against 0.75 for a pure doublet), which makes CCSD(T) and B2GP-PLYP-D3(BJ) less sure.", "ωB97M-V": 3.65, "PBE0-D3(BJ)": 3.66, "r²SCAN-D4": 3.74, "B2GP-PLYP-D3(BJ)": 3.79, "CCSD(T)": 3.72}, {"member": "e⁻ + Ti(NH2)4 → Ti(NH2)3⁻ + NH2", "note": "The methods disagree on the spin of Ti(NH2)3⁻: the triplet is lower in PBE0-D3(BJ) and B2GP-PLYP-D3(BJ), by up to 0.10 eV. The relaxed Ti(NH2)3⁻ is taken as the singlet in every method. In ωB97M-V, Ti(NH2)3⁻ is a mixture of spins (⟨S²⟩ is 0.34, against 0.00 for a pure singlet), and no energy is corrected for that.", "ωB97M-V": 3.66, "PBE0-D3(BJ)": 3.73, "r²SCAN-D4": 3.8, "B2GP-PLYP-D3(BJ)": 3.95, "CCSD(T)": 3.86}], "agreement": {"margin": 0.05, "all methods": {"on_each_member's_sign": {"agree": 4, "disagree": 0}, "on_each_pair's_order": {"agree": 4, "disagree": 0, "too_close_to_tell": 2}}, "PBE0-D3(BJ) against ωB97M-V": {"on_each_member's_sign": {"agree": 4, "disagree": 0}, "on_each_pair's_order": {"agree": 5, "disagree": 0, "too_close_to_tell": 1}, "mean_difference": 0.045, "mean_absolute_difference_as_percent_of_the_mean_size": 1.3, "mean_absolute_difference_in_changes_between_members_as_percent_of_their_mean_size": 11.8}, "r²SCAN-D4 against ωB97M-V": {"on_each_member's_sign": {"agree": 4, "disagree": 0}, "on_each_pair's_order": {"agree": 5, "disagree": 0, "too_close_to_tell": 1}, "mean_difference": 0.09, "mean_absolute_difference_as_percent_of_the_mean_size": 3.3, "mean_absolute_difference_in_changes_between_members_as_percent_of_their_mean_size": 43.8}, "B2GP-PLYP-D3(BJ) against ωB97M-V": {"on_each_member's_sign": {"agree": 4, "disagree": 0}, "on_each_pair's_order": {"agree": 4, "disagree": 0, "too_close_to_tell": 2}, "mean_difference": 0.16, "mean_absolute_difference_as_percent_of_the_mean_size": 4.6, "mean_absolute_difference_in_changes_between_members_as_percent_of_their_mean_size": 37.9}, "CCSD(T) against ωB97M-V": {"on_each_member's_sign": {"agree": 4, "disagree": 0}, "on_each_pair's_order": {"agree": 4, "disagree": 0, "too_close_to_tell": 2}, "mean_difference": 0.113, "mean_absolute_difference_as_percent_of_the_mean_size": 3.3, "mean_absolute_difference_in_changes_between_members_as_percent_of_their_mean_size": 32.5}}}]}